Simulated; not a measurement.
{"formula": "BaYF5", "space_group": "C2/c", "property": "effective masses", "method": {"name": "r²SCAN without spin–orbit coupling or phonons, as the bare bands' conductivity masses, averaged over each edge's carriers at 300 K", "program": "The DFT code and BoltzTraP2 26.3.1"}, "notes": ["A carrier's mass is the harmonic mean over directions.", "The distance to the next band is the least at one k-point, among the states within 0.1 eV of the edge.", "A density-of-states mass gives the effective density of states at 300 K, and can lie under the conductivity mass where a band isn't parabolic.", "The remaining notes are on the crystal's structure and ground state.", "The gap of a halide in r²SCAN is typically 25 to 35% too narrow, by our tests."], "caution": "Some of these results are doubtful; see the notes after them.", "values": {"electron_mass_mₑ": 3.0, "electron_masses_by_direction_mₑ": {"at 17° from [10−1]": 1.6, "along [101]": 3.5, "along b": 10}, "electron_density_of_states_mass_mₑ": 6.5, "effective_density_of_conduction_states_at_300_K_per_cm3": 4.2e+20, "conduction_bottom_at": "Γ", "distance_to_the_next_conduction_band_eV": 0.0, "hole_mass_mₑ": 6.8, "hole_masses_by_direction_mₑ": {"normal to the bc plane": 3.8, "along c": 8.4, "along b": 18}, "hole_density_of_states_mass_mₑ": 5.7, "effective_density_of_valence_states_at_300_K_per_cm3": 3.4e+20, "valence_top_at": "Γ", "distance_to_the_next_valence_band_eV": 0.02}, "structure": {"cell": {"a": 4.424, "b": 16.165, "c": 5.865, "beta": 92.67}, "sites": [["Ba", "4e", 0, 0.1726, 0.25], ["Y", "4e", 0, 0.4262, 0.25], ["F", "4e", 0, 0.882, 0.25], ["F", "8f", 0.0112, 0.3162, 0.011], ["F", "8f", 0.227, 0.4655, 0.5934]], "relaxed_in": "r²SCAN", "starting_structure": "a calculated one from the Materials Project"}, "ground_state": {"method": "r²SCAN", "program": "dft", "energy_above_hull_meV_per_atom": 8, "magnetic_order": "none"}, "notes_on_the_results": {"notes": ["The remaining notes are on the crystal's structure and ground state.", "Learned potentials relaxed some other structures of this formula and put them higher, and DFT didn't calculate them, so one may still be lower."], "on_the_method": {"known_error": "We have no test on bands as narrow as its electrons' and holes', whose masses depend strongly on the functional, and whose real carriers often hop as small polarons."}}, "run_times": {"this_property": ["r²SCAN single point with band energies, 5 runs (14 atoms, 40 k-points): from 10 s (bands at 92 k-points) to 21 s (bands at 320 k-points) on 16 vCPUs (AMD EPYC), summing to 71 s.", "BoltzTraP2, band interpolation and Boltzmann transport (14 atoms, 10 bands, 613 irreducible k-points): 12 s on 4 vCPUs (AMD EPYC).", "Together these used 20 vCPU-minutes."]}}